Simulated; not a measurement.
{"formula": "MgCr2O4", "space_group": "Cmcm", "property": "relaxed structure and ground state", "method": {"name": "r²SCANh", "program": "dft", "in_general": "The crystal is relaxed with density functional theory in a plane-wave PAW code, using r²SCANh, a hybrid of r²SCAN with a tenth of exact exchange, with spin. DFT starts from a learned potential's guess (PET-MAD or PET-OMat) where that lies near the starting structure, and from the starting structure too where the guess goes far. A few collinear magnetic orders are tried wherever a moment survives, and the relaxation keeps the starting symmetry unless such an order lowers it. All this is at 0 K, for perfectly ordered crystals, without zero-point energy, spin–orbit coupling, a Hubbard U or long-range dispersion forces. Here r²SCAN relaxes each crystal first and searches its magnetic orders. r²SCANh then relaxes it again on a coarser k-mesh, and its energy is corrected to the usual mesh by the change that r²SCAN shows between the two. That leaves an error of about 2 meV per atom in an insulator, and up to 20 in a metal. Where both functionals give a crystal no moments and a gap of over 0.15 eV, and r²SCAN shows that the coarser mesh displaces its structure, that is corrected in the same way."}, "structure": {"cell": {"a": 2.84, "b": 9.468, "c": 9.65}, "sites": [["Mg", "4c", 0, 0.1126, 0.25], ["Cr", "8f", 0, 0.3676, 0.0713], ["O", "4a", 0, 0, 0], ["O", "4c", 0, 0.4617, 0.25], ["O", "8f", 0, 0.2713, 0.614]], "relaxed_in": "r²SCANh", "starting_structure": "a calculated one from the Materials Project", "before_relaxation": {"space_group": "Cmcm", "cell": {"a": 2.926, "b": 9.672, "c": 9.829}, "sites": [["Mg", "4c", 0, 0.1092, 0.25], ["Cr", "8f", 0, 0.3668, 0.0717], ["O", "4a", 0, 0, 0], ["O", "4c", 0, 0.4633, 0.25], ["O", "8f", 0, 0.2703, 0.6136]]}}, "values": {"volume_Å3_per_atom": 9.27, "density_g_per_cm3": 4.92, "formation_energy_eV_per_atom": -2.612, "band_gap_eV": 3.48, "least_direct_gap_eV": 3.67, "magnetic_order": "antiferromagnetic", "net_spin_moment_μB_per_formula_unit": 0.0, "largest_atomic_spin_moment_μB": 2.38}, "notes_on_the_results": {"notes": ["Relaxed MgCr₂O₄: space group Cmcm, 14 atoms in the primitive cell, 9.27 Å³ per atom, 4.92 g/cm³", "Neighbours: Mg has 8 O (2 at 2.01, 4 at 2.22 and 2 at 2.64 Å). Cr has 6 O at 1.94 to 2.02 Å [CrO₆ octahedron, angles 83 to 97°]. O1 has 4 Cr at 2.02 Å and 2 Mg at 2.64 Å. O2 has 2 Cr at 1.94 Å and 2 Mg at 2.01 Å. O3 has 3 Cr (2 at 1.98 and 1 at 2.01 Å) and 2 Mg at 2.22 Å. The shortest Mg–Mg distance is 2.84 Å, Cr–Cr 2.84 Å and Mg–Cr 2.97 Å.", "Formation energy: −2.612 eV per atom, from hcp Mg (space group P6_3/mmc), antiferromagnetic bcc Cr (space group Im-3m) and O₂ molecules.", "Magnetism: antiferromagnetic, with no net moment. Spins are opposed in all of the Cr–Cr pairs at 2.84 Å and in all at 2.86 Å. The pairs that O bridges at over 140° are Cr–O–Cr at 4.03 Å (180°), all parallel. The moments within atomic spheres, whose radii are about 0.4 of each atom's shortest bond and so grow with it, are Cr ±2.38, O2 ±0.04 μB. r²SCAN searched the magnetic orders from 14 collinear starts, and its best with opposed spins was then relaxed in r²SCANh, as were parallel spins. In r²SCANh it lies 65 meV per Cr below them. In r²SCAN itself, the best order with opposed spins lies 80 meV per Cr below parallel spins.", "r²SCAN had relaxed the crystal to 9.31 Å³ per atom.", "Band gap (r²SCANh): 3.48 eV, indirect. The least direct gap is 3.67 eV. That is in the zone of the magnetic cell, which is twice as large as the crystal's primitive cell and folds its bands. On this structure r²SCAN's gap is 2.13 eV, and its least direct gap is 2.28 eV."]}, "run_times": {"this_calculation": ["r²SCAN single point, 19 runs: from 5 s (14 atoms, 48 k-points, spin-polarised, light settings) to 98 s (28 atoms, 160 k-points, spin-polarised) on 4 vCPUs, summing to 4.7 min.", "r²SCAN single point, 4 runs (spin-polarised): from 10 s to 11 s (both of those: 14 atoms, 324 k-points) on 16 vCPUs, summing to 43 s.", "r²SCAN single point (28 atoms, 160 k-points, spin-polarised): 3 s on one H100 GPU.", "r²SCAN relaxation, 2 runs (spin-polarised, 6 steps): 58 s (28 atoms, 40 k-points) and 69 s (14 atoms, 80 k-points) on 4 vCPUs.", "r²SCAN relaxation, 2 runs (28 atoms, 40 k-points, spin-polarised, 6 steps): 8 to 9 s each on 16 vCPUs (AMD EPYC).", "r²SCANh single point, 2 runs (spin-polarised): 26 s (14 atoms, 40 k-points) and 29 s (28 atoms, 20 k-points) on 16 vCPUs.", "PBEsol+U single point, 2 runs (spin-polarised): 9 s (14 atoms, 24 k-points) and 13 s (28 atoms, 12 k-points) on 4 vCPUs (Intel Xeon).", "r²SCANh single point, 2 runs (spin-polarised): 72 s (14 atoms, 40 k-points) and 3.7 min (28 atoms, 20 k-points) on 16 vCPUs.", "r²SCANh relaxation, 2 runs (spin-polarised, 5 steps): 73 s (14 atoms, 40 k-points) and 93 s (28 atoms, 20 k-points) on 16 vCPUs.", "r²SCAN single point with band energies, 3 runs (28 atoms, 168 k-points, spin-polarised): from 10 s (bands at 10 k-points) to 21 s (bands at 109 k-points) on 16 vCPUs (AMD EPYC), summing to 44 s.", "r²SCANh single point with band energies (28 atoms, 40 k-points, bands at 4 k-points, spin-polarised): 58 s on 16 vCPUs (AMD EPYC).", "Together these used 3.5 vCPU-hours and 3 s of an H100."]}}